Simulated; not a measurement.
{"formula": "Mn2PS6", "space_group": "P-31m", "property": "one free layer's structure and bands, and the energy to peel it off the crystal", "method": {"name": "r²SCAN+rVV10, with HSE06 for the gap that is marked so", "program": "dft", "known_error": "Layers with moments or a Hubbard U are all but untested against measurement, and in our tests of r²SCAN+rVV10 on others its exfoliation energies lay within the wide scatter of measurements for three crystals and 35% under the one measurement for a fourth, the gaps of 11 monolayers were on average a fifth narrower than tunnelling spectra give on a substrate (which itself narrows them), and the ionisation energies of three dichalcogenides were within 0.15 eV of the usual values on a substrate, so that with the narrow gaps their affinities came out 0.4 to 0.6 eV too large, while wide-gap BN's ionisation energy was 1.5 eV too small. Those tests were all without HSE06."}, "notes": ["Those differ slightly, which adds to the error of any difference between the runs, and can by itself fail a check.", "The layer's values leave out spin–orbit coupling.", "The free layer keeps the order of spins that it has within the crystal, though the crystal as a whole is antiferromagnetic, and no other was tried.", "The shortest contact between the crystal's layers is S–S.", "The layer was relaxed with about 14 Å of vacuum between its images, keeping its symmetry, and wasn't tested for distortions or unstable vibrations. Its cell is converged to about 0.3% by its stress, with any steps made between relaxations in fixed cells.", "The space group and the ground state are the bulk crystal's, as are the sizes of the errors in the later notes, though their warnings about the method hold for the layer too.", "The remaining notes are on the crystal's structure and ground state.", "Without a U, the gap in r²SCAN+rVV10 of a compound with moments on an open d shell can be several times too narrow.", "r²SCAN+rVV10 can choose the wrong magnetic order, or give one to a crystal that really has none."], "caution": "Some of these results are doubtful; see the notes after them.", "structure": {"free_layer": {"layer_group_in_its_standard_setting": "p-31m", "cell": {"a": 5.746, "b": 5.746, "gamma": 120.0}, "columns": ["element", "x", "y", "height_Å", "moment_within_its_sphere_μB"], "atoms": [["Mn", 0.3333, 0.6667, 0.0, 2.68], ["Mn", 0.6667, 0.3333, 0.0, 2.68], ["P", 0.0, 0.0, 0.0, -0.05], ["S", 0.0, 0.6738, -1.282, -0.08], ["S", 0.3262, 0.3262, -1.282, -0.08], ["S", 0.6738, 0.0, -1.282, -0.08], ["S", 0.0, 0.3262, 1.282, -0.08], ["S", 0.3262, 0.0, 1.282, -0.08], ["S", 0.6738, 0.6738, 1.282, -0.08]], "relaxed_in": "r²SCAN+rVV10"}, "bulk_crystal": {"cell": {"a": 5.755, "c": 5.648}, "sites": [["Mn", "2c", "1/3", "2/3", 0], ["P", "1a", 0, 0, 0], ["S", "6k", 0.3266, 0, 0.2267]], "relaxed_in": "r²SCAN+rVV10", "starting_structure": "a calculated one from the Alexandria database"}}, "values": {"exfoliation_energy_meV_per_Å2": 19.6, "exfoliation_energy_meV_per_atom": 62, "exfoliation_energy_from_a_better_stacking_meV_per_Å2": 19.9, "layer_band_gap_eV": 0.34, "layer_gap_is_direct": false, "layer_least_direct_gap_within_one_spin_eV": 0.58, "layer_valence_top_at": "a point 0.3 of the way from Γ to M", "layer_conduction_bottom_at": "a point 0.5 of the way from Γ to K", "layer_band_gap_hse06_eV": 0.17, "layer_ionisation_energy_eV": 5.48, "layer_electron_affinity_eV": 5.14, "layer_magnetic_order": "ferromagnetic", "layer_net_moment_μB_per_formula_unit": 5.0, "layer_thickness_between_outermost_nuclei_Å": 2.56, "layer_strain_when_freed_percent": -0.2, "layer_spacing_in_the_crystal_Å": 5.65, "shortest_contact_between_layers_Å": 3.61}, "ground_state": {"method": "r²SCAN+rVV10", "program": "dft", "energy_above_hull_meV_per_atom": 34, "magnetic_order": "antiferromagnetic"}, "notes_on_the_results": {"notes": ["By an estimate from runs of rigid layers, the crystal would gain 0.3 meV/Å² by sliding its layers to another stacking.", "The edges of the layer's gap belong to opposite spins.", "Where the edges lie is less sure than the gap, since other valleys may come close.", "In HSE06, by the DFT code, at the same positions and without spin–orbit coupling, the layer's gap is 0.17 eV. The crystal's gap in HSE06 is 0.21 eV."]}, "run_times": {"this_property": ["r²SCAN+rVV10 single point, 6 runs (18 atoms, 144 k-points, spin-polarised): 8 to 38 s each on 16 vCPUs (AMD EPYC), summing to 2.0 min.", "r²SCAN+rVV10 single point, 2 runs (9 atoms, 36 k-points, spin-polarised, cell with vacuum): 11 to 16 s each on 4 vCPUs (AMD EPYC).", "r²SCAN+rVV10 relaxation in a fixed cell, 3 runs (9 atoms, 36 k-points, spin-polarised, cell with vacuum): from 6 s (3 steps) to 9 s (4 steps) on 16 vCPUs (AMD EPYC), summing to 22 s.", "r²SCAN+rVV10 single point with band energies, 3 runs (9 atoms, 36 k-points, spin-polarised, cell with vacuum): from 7 s (bands at 22 k-points) to 15 s (bands at 48 k-points) on 16 vCPUs (AMD EPYC), summing to 33 s.", "HSE06 single point with band energies, 2 runs (32 k-points, spin-polarised): 45 s (18 atoms, bands at 3 k-points) and 63 s (9 atoms, bands at 4 k-points, cell with vacuum) on 16 vCPUs.", "PBEsol+U single point, 12 runs (spin-polarised): from 7 s (18 atoms, 12 k-points) to 16 s (9 atoms, 9 k-points, cell with vacuum) on 4 vCPUs (AMD EPYC), summing to 2.2 min.", "PBEsol+U search for the lowest filling of the orbitals, 2 runs (spin-polarised, light settings): 12 s (18 atoms, 12 k-points) and 39 s (9 atoms, 9 k-points, cell with vacuum) on 4 vCPUs (AMD EPYC).", "HSE06 single point (9 atoms, 32 k-points, spin-polarised, cell with vacuum): 2.5 min on 16 vCPUs (AMD EPYC).", "HSE06 single point with band energies (18 atoms, 32 k-points, bands at 3 k-points, spin-polarised): 2.9 min on 16 vCPUs (AMD EPYC).", "Together these used 2.9 vCPU-hours."]}}